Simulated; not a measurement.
{"formula": "RuSbO4", "space_group": "P2_1/c", "property": "band gap and magnetic moments under pressure", "method": {"name": "r²SCAN, from cells of slightly less and more volume with the shape and atoms relaxed, at 0 K", "program": "dft", "known_error": "In our tests of r²SCAN on nine mostly stiff crystals without moments, the gap's dE/d ln V was on average 1.0 eV from the measured one and its dE/dP 7 meV per GPa, though a soft crystal's error per GPa can be many times that, and those tests say nothing of a magnet's slopes."}, "notes": ["The slopes leave out spin–orbit coupling, which can change them.", "The remaining notes are on the crystal's structure and ground state.", "The magnetic orders were compared without spin–orbit coupling, which is strong on Ru, and can change which is lowest.", "r²SCAN can choose the wrong magnetic order, or give one to a crystal that really has none."], "caution": "Some of these results are doubtful; see the notes after them.", "structure": {"cell": {"a": 5.576, "b": 4.647, "c": 5.612, "beta": 111.58}, "sites": [["Ru", "2a", 0, 0, 0], ["Sb", "2d", 0.5, 0, 0.5], ["O", "4e", 0.156, 0.1913, 0.3517], ["O", "4e", 0.3519, 0.6979, 0.6616]], "relaxed_in": "r²SCAN", "starting_structure": "a calculated one from the Alexandria database"}, "values": {"gap_slope_with_pressure_meV_per_GPa": -3.2, "gap_slope_with_log_volume_eV": 0.73, "least_direct_gap_slope_with_log_volume_eV": 0.27, "log_moment_slope_with_log_volume": 0.66, "hydrostatic_bulk_modulus_GPa": 226}, "ground_state": {"method": "r²SCAN", "program": "dft", "energy_above_hull_meV_per_atom": 0, "band_gap_eV": 0.71, "band_gap_with_spin_orbit_eV": 0.71, "magnetic_order": "antiferromagnetic"}, "notes_on_the_results": {"notes": ["With 2% less and more volume (steps of 0.02 in ln V), and the shape and atoms relaxed, in the same magnetic order, the pressure changes by +4.74 and −4.29 GPa, which is a bulk modulus of 226 GPa. Each 1% of volume changes a by 0.36%, b by 0.38% and c by 0.33%, and the angles too.", "The r²SCAN gap changes by −15 meV when squeezed and by +14 meV when stretched, so dE/d ln V is 0.73 eV and dE/dP is −3.2 meV per GPa.", "The least direct gap changes by −6 meV when squeezed and by +5 meV when stretched, so its dE/d ln V is 0.27 eV and its dE/dP is −1.2 meV per GPa.", "The integral of the spin density's size, which is 0.15 μB per atom, changes by −1.34% when squeezed and by +1.31% when stretched, so d ln m/d ln V is 0.66.", "A slope of under 1 eV in the volume is within the method's error, so even its sign is unsure.", "The remaining notes are on the crystal's structure and ground state.", "Without a U, the gap in r²SCAN of a compound with moments on an open d shell can be several times too narrow."]}, "run_times": {"this_property": ["r²SCAN relaxation in a fixed cell, 7 runs (24 atoms, 144 k-points, spin-polarised): from 19 s (1 step) to 40 s (5 steps) on 16 vCPUs (AMD EPYC), summing to 3.2 min.", "r²SCAN single point with band energies, 3 runs (24 atoms, 144 k-points, spin-polarised): from 14 s (bands at 30 k-points) to 22 s (bands at 47 k-points) on 16 vCPUs (AMD EPYC), summing to 55 s.", "Together these used 66 vCPU-minutes."]}}